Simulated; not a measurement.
{"formula": "Hf3FeRu2", "space_group": "P4/mmm", "property": "magnetic ordering temperature, exchange couplings and magnons", "method": {"name": "r²SCAN linear response, with a classical Monte Carlo", "program": "The DFT code and UppASD 6.0.2"}, "notes": ["The spins are turned slightly, with all the electrons free to relax, and the energy is mapped on E = −Σ J e·e over pairs of unit vectors, so a positive J favours parallel spins.", "The Curie–Weiss temperature is much rougher than an ordering temperature, and can have the wrong sign where couplings compete.", "A coupling's neighbours are the number of such pairs that an atom of its first site has, on average.", "An element's sites are numbered as they come in the structure.", "The values leave out spin–orbit coupling.", "The remaining notes are on the crystal's structure and ground state.", "r²SCAN puts the magnetic metals Cr, Fe and Co too low in energy beside many of their compounds, so one that has been made can seem unstable, most of all where that element is among its competing phases.", "r²SCAN can give a metal moments that are too large, or that the real one lacks, and can choose the wrong order."], "caution": "Some of these results are doubtful; see the notes after them.", "values": {"neel_temperature_K": 412, "mean_field_temperature_K": 530, "curie_weiss_temperature_K": 452, "model_keeps_the_order": true, "magnon_bandwidth_meV": 373, "fastest_magnon_speed_km_per_s": 40, "slowest_magnon_speed_km_per_s": 28, "mean_spins_by_hirshfeld_partitioning_μB": {"Fe": 1.04}, "chief_couplings": [{"pair": "Fe–Fe", "distance_Å": 3.21, "neighbours": 4, "spins": "parallel", "J_meV": 19.9}, {"pair": "Fe–Fe", "distance_Å": 4.54, "neighbours": 4, "spins": "parallel", "J_meV": -1.1}, {"pair": "Fe–Fe", "distance_Å": 6.42, "neighbours": 4, "spins": "parallel", "J_meV": 11.2}, {"pair": "Fe–Fe", "distance_Å": 9.57, "neighbours": 2, "spins": "opposed", "J_meV": -2.7}, {"pair": "Fe–Fe", "distance_Å": 9.62, "neighbours": 4, "spins": "parallel", "J_meV": 1.7}, {"pair": "Fe–Fe", "distance_Å": 12.83, "neighbours": 4, "spins": "parallel", "J_meV": 1.2}]}, "structure": {"cell": {"a": 3.208, "c": 9.575}, "sites": [["Hf", "1a", 0, 0, 0], ["Hf", "2g", 0, 0, 0.3393], ["Fe", "1d", 0.5, 0.5, 0.5], ["Ru", "2h", 0.5, 0.5, 0.1685]], "relaxed_in": "r²SCAN", "starting_structure": "a calculated one from the Alexandria database"}, "ground_state": {"method": "r²SCAN", "program": "dft", "energy_above_hull_meV_per_atom": 21, "magnetic_order": "antiferromagnetic"}, "notes_on_the_results": {"notes": ["In this calculation it is a metal. The moment on Hf2 (0.27 μB) counts as induced, and not as a spin. Induced moments are by Hirshfeld's partitioning. The spins of Fe are given the atoms' own moments, by Hirshfeld's partitioning, since the DFT code's figure for the moment that turns with each is much smaller, or of the other sign. The magnons depend on that choice, and are rough.", "All of one atom's couplings add up to: Fe +137 meV. In such a sum each counts as positive where it favours this order. The model fades them out between 12 and 24 Å, and each sum is of the faded ones, though the chief couplings are given whole. In the model, parallel spins lie 10 meV per spin above this order, with the structure held.", "In the model this order is stable against every small turn, so no spiral, canting or other order lies lower.", "Moments this small change their size as they turn, which the model leaves out, so the temperatures may be wrong by a factor of two or more.", "The magnons are from linear spin-wave theory without anisotropy. The higher magnons would be broadened by the electrons' spin flips. The model holds these small moments at a fixed size, so its magnons may be far off.", "The response is on a k-mesh of 675 points, with a smearing of 0.1 eV.", "A metal's distant couplings converge slowly. In our test on 142 metals of up to 16 atoms, by the force theorem, a k-mesh 1.5 times as fine, with the couplings faded out by 36 Å, changed the mean-field temperature by a median 1%. It changed those stiffnesses and magnon speeds that we would give as values by a median 3%, and one in ten by over 14%, and it reversed the order's stability against small turns in 9 of the metals."]}, "run_times": {"this_property": ["r²SCAN single point (12 atoms, 72 k-points, spin-polarised, light settings): 15 s on 4 vCPUs (AMD EPYC).", "r²SCAN single point with exchange couplings (12 atoms, 675 k-points, spin-polarised): 7.1 min on 16 vCPUs (Intel Xeon).", "UppASD, classical Heisenberg Monte Carlo temperature scan with the model's ground state and spin waves (2 spins and 604 couplings per cell, supercells of some thousands of spins): 8.2 min on 2 vCPUs (Intel Xeon).", "Together these used 2.2 vCPU-hours."]}}